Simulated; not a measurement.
{"formula": "Ce2MnO2S2", "space_group": "C2/m", "property": "band gap", "method": {"name": "HSE06, without phonons or spin–orbit coupling", "program": "dft", "known_error": "In our tests on 44 magnetic insulators of 3d metals, HSE06 missed the measured gap, mostly an edge of absorption, by 0.7 eV on average, and was usually too wide."}, "notes": ["Whether the gap is direct is judged in the zone of the magnetic cell, which is twice as large as the crystal's primitive cell and folds its bands.", "HSE06 can hold up moments and open a false gap in a compound that is really a metal, as many with one d electron or a mixed valence are.", "Excitations within a partly filled d shell can absorb light far below this gap.", "The remaining notes are on the crystal's structure and ground state.", "r²SCAN leaves the 4f electron of trivalent Ce at the Fermi level, which can make an insulator a metal. A partly filled 4f shell has several states in r²SCAN, and a calculation can end in one that is up to 0.1 eV per atom above the lowest.", "r²SCAN can choose the wrong magnetic order, or give one to a crystal that really has none."], "values": {"band_gap_eV": 2.7, "gap_type": "indirect", "least_direct_gap_eV": 2.98}, "structure": {"cell": {"a": 11.434, "b": 3.862, "c": 6.88, "beta": 121.89}, "sites": [["Ce", "4i", 0.1903, 0, 0.7293], ["Mn", "2a", 0, 0, 0], ["O", "4i", 0.1968, 0, 0.0829], ["S", "4i", 0.4385, 0, 0.6808]], "relaxed_in": "r²SCAN", "starting_structure": "a calculated one from the Alexandria database"}, "ground_state": {"method": "r²SCAN", "program": "dft", "energy_above_hull_meV_per_atom": 55, "band_gap_eV": 0.55, "magnetic_order": "antiferromagnetic"}, "run_times": {"this_property": ["HSE06 single point with band energies (14 atoms, 36 k-points, bands at 6 k-points, spin-polarised): 31 min on 16 vCPUs (Intel Xeon)."]}}